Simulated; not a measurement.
{"film": "amorphous GeO₂", "gas": "Ar", "method": "Plane-wave PAW DFT in VASP 6.6.1, at Γ, in fixed periodic cells with one neutral molecule or atom of the gas. The learned potential PET-MAD-S 1.6, with D3, proposed the sites and paths, and chose the optimiser's steps. Any structure here was then relaxed on r²SCAN+rVV10's own forces, with a cutoff of 400 eV and VASP's standard PAW datasets for most non-metals. Those settings also gave the vibrations, and leave multiple bonds such as N₂'s about 1% too long. Energies are single points at those structures, with more accurate datasets and a cutoff of 600 eV, in r²SCAN+rVV10, rev-vdW-DF2, PBE0-D3(BJ) and r²SCAN. The last lacks long-range dispersion, and any of them may prefer another site or path than the first's. Spin is assumed to be absent. Energies have no zero-point or thermal term, unless they say so.", "cells": "The film is modelled by 6 periodic cells, with no surface, which were chosen from 11 for a low energy and a wide gap. First the learned potential PET-MAD-S 1.6 quenched them from the melt at a median of about 60 K/ps, with springs to keep hot anions from pairing. r²SCAN, in an earlier build of our DFT code, then aged each by keeping whichever of over 100 local disturbances lowered it, and r²SCAN+rVV10 relaxed it to zero stress. This case tried 5 of them, with their atoms relaxed again in VASP.", "check_against_measurements": "This case has no verdict of its own. r²SCAN+rVV10's medians, with zero-point energy, were compared with measurements by marks that were set beforehand. Plain, melt-quenched amorphous SiO₂ passes, against silica glass. For He, Ne, H₂, O₂, Ar and N₂ the barriers to diffusion are off by 0.11 eV (14%) on average, and the permeabilities, at 200 to 1,000 °C, by a factor of 5. With Kr too, the permeabilities' activation energies are off by 0.16 eV (19%). Ar's barriers are too high, and O₂'s and N₂'s too low. SiO₂ of ordinary density that was built by bond switching is too open: its permeabilities are about 30 times too high, and their activation energies just miss their mark of 25%. A looser set of four barriers to diffusion, whose real films may differ from these cells, is off by 44%, and misses its mark of 35%. He's in amorphous ZrSiO₄ is within 1%, and water's is too low by under 10% in SiO₂ and by about a quarter in porous SiCOH, but H₂'s in hydrogenated carbon is six times too high. Against membranes that probably have pores or defects, with no mark, the activation energies of He and H₂ in SiC:H are six to eight times too high, and in the most methylated SiCOH, He's is about 20% too high and CO₂'s a third of the measured one. So a deposited film may pass a gas far more easily than these cells do.", "known_errors": "These are of the barrier to permeation in r²SCAN+rVV10, with percentages of the values' mean size. A case's cells scatter by 0.42 eV (37%) on average, as a standard deviation, so a median of five is itself rough. In cells of 22 films, nearly all of light elements, eight k-points or single points in a second code (our DFT code) each moved it by under 0.01 eV (under 1%) on average. Relaxing at the final settings moved it by 0.02 eV (1%), mostly through one cell that fell by a fifth. In the learned potential, eight copies of the cell with one molecule lowered it by 0.04 eV (3%) on average, and by up to 0.12 eV, in the 20 that converged. A harder search from another seed gave the same value, to 0.03 eV, in 24 of 28 cells, a lower one in two, a higher one in one, and no path in one. ", "film_alone": {"atoms_in_a_cell": {"Ge": 36, "O": 72}, "density_g_per_cm3": 3.62, "median_gap_at_Γ_eV": {"r²SCAN+rVV10": 3.68, "rev-vdW-DF2": 3.05, "PBE0-D3(BJ)": 5.77, "r²SCAN": 3.72}}, "definitions": "A cell's path is the lowest that was found on which the gas can go on without end, in any one direction, through the periodic film. A window is a narrow place between two voids, and a top is a maximum of the energy along a path. The barrier to permeation is the highest top's energy minus the free gas's, and is negative where the whole path lies below that. The barrier to diffusion is that top's energy minus the cell's lowest site's, for a gas that has come to equilibrium among the sites. The gas has to stay whole, with no new covalent bond, though it may bind to a metal's ion, and H₂O, NH₃, HF and H₂ to any cation. Nothing here includes pinholes, cracks, grain boundaries, pores wider than a cell or transport after a reaction, any of which can carry far more in a real film. The potential searched the windows, dropping any hop in which the gas reacts, and it alone shows that a path joins up. DFT converged those of its tops that could be the highest, and their rivals, and then relaxed to both sides of the highest. A ring is a loop of the film's bonds at that top. The gas is followed in straight lines from the top to the minima on both sides, and may cross the smallest ring well before or after the top, which counts only if that ring is still whole. A larger ring is also named if one was found around the gas at the top. A top's lowest vibration is taken for the one along the path, and is left out. The gas's vibrations are harmonic, with the film held. One whose force constant is negative or under 0.05 eV/Å² is listed as soft, and is raised to that wherever it's used. The film's strain energy is that of its atoms as they stand, with the gas taken away, minus the relaxed film's. Two of the film's atoms count as bonded up to 0.33 Å beyond their covalent radii's sum, but not a metal to a metal, Si or Ge, nor two cations that only share an edge. A bond is listed as broken or made only if their distance also changes by more than 0.5 Å.", "cells_with_a_value": 5, "median_barrier_to_permeation_eV": {"r²SCAN+rVV10": 0.94, "rev-vdW-DF2": 1.06, "PBE0-D3(BJ)": 1.08, "r²SCAN": 1.18}, "methods_with_dispersion_agree_on_that": {"on_the_sign": true, "spread_eV": 0.14, "as_a_percent_of_r²SCAN+rVV10's": 15}, "median_barrier_to_diffusion_eV": {"r²SCAN+rVV10": 1.2, "rev-vdW-DF2": 1.28, "PBE0-D3(BJ)": 1.3, "r²SCAN": 1.26}, "r²SCAN+rVV10's_medians_with_the_gas's_zero-point_energy_eV": {"permeation": 0.96, "diffusion": 1.22}, "rough_permeability": {"about": "By transition-state theory at each cell's highest top alone: (kT/h) × (q_top/q_gas) × exp(−E/kT) × L²/(3V) ÷ RT. E is the barrier to permeation with no zero-point energy, L the path's repeat and V the cell's volume. q_top is the partition function of the gas's vibrations there, less the lowest, and q_gas the free ideal gas's in a unit volume, both from the bottoms of their wells. Every method takes r²SCAN+rVV10's vibrations. For a dilute gas, the flux through a film is this times the difference in pressure, divided by the thickness. It leaves out other paths and tops, tunnelling, the film's own motion and any change in the film on heating. It's therefore uncertain by a power of ten at best, and by many where the barrier is high, the film is cold or the cells differ.", "median_log10_of_mol_per_m_s_Pa": {"25 °C": {"r²SCAN+rVV10": -30.3, "rev-vdW-DF2": -32.3, "PBE0-D3(BJ)": -32.7, "r²SCAN": -34.4}, "200 °C": {"r²SCAN+rVV10": -24.3, "rev-vdW-DF2": -25.6, "PBE0-D3(BJ)": -25.8, "r²SCAN": -26.9}, "400 °C": {"r²SCAN+rVV10": -21.3, "rev-vdW-DF2": -22.2, "PBE0-D3(BJ)": -22.3, "r²SCAN": -23.1}}, "r²SCAN+rVV10's_in_each_cell": {"25 °C": [-30.3, -23.7, -39.9, -26.9, -41.3], "200 °C": [-24.3, -20.1, -30.3, -22.2, -31.2], "400 °C": [-21.3, -18.3, -25.4, -19.7, -26.0]}}, "by_cell": {"cell 1": {"search": "The potential tried 71 windows and relaxed 11 hops among 14 sites, in 7,876 force calls. The path repeats after 12.7 Å. DFT was run at 1 of its 5 tops, and at 0 of rival paths.", "highest_top": {"energy_above_the_free_gas_eV": {"r²SCAN+rVV10": 0.94, "rev-vdW-DF2": 1.06, "PBE0-D3(BJ)": 1.08, "r²SCAN": 1.18}, "r²SCAN+rVV10": {"it_is": "a converged saddle", "zero-point_energy_above_the_free_gas's_eV": 0.02, "gas's_wavenumbers_per_cm": [160, 210], "nearest_contacts_Å": "Ar···O 2.60, Ar···O 2.67, Ar···O 2.83, Ar···O 2.85, Ar···O 2.97, Ar···Ge 3.11", "gas's_Bader_charge": 0.0, "from_its_centre_to_the_untouched_film's_nearest_atom_Å": 2.09, "film's_largest_move_Å": "O 0.67", "film's_strain_energy_eV": 0.54, "film's_bonds_changed": "none", "film's_atoms_within_4_Å_of_that_centre": "O -0.87 0.20 2.44; O 0.16 1.25 -2.35; O 0.07 -2.78 0.52; O 1.29 -1.75 -1.84; O 1.01 2.80 0.05; Ge 1.35 2.31 -1.59; O -2.32 -2.18 -0.85; Ge 1.24 -3.12 -0.75; Ge -1.65 -3.06 0.50; O 2.87 1.47 -1.76; Ge -1.57 -1.28 3.08; O -3.72 0.00 0.55; O -2.35 -2.31 1.93; O 0.99 2.32 2.91; Ge -0.37 1.43 3.58; Ge 1.87 3.02 1.57; Ge 0.43 0.51 -3.93"}}, "barrier_to_diffusion_eV": {"r²SCAN+rVV10": 1.2, "rev-vdW-DF2": 1.28, "PBE0-D3(BJ)": 1.3, "r²SCAN": 1.26}, "the_step_across_that_top_in_r²SCAN+rVV10": {"gas's_move_Å": 5.3, "film's_largest_move_Å": 0.3, "smallest_ring_found_that_the_gas_passes_through": "Ge₈O₈", "top_above_the_minima_on_its_two_sides,_at_the_relaxations'_settings_eV": [1.06, 1.12]}}, "cell 2": {"search": "The potential tried 72 windows and relaxed 12 hops among 16 sites, in 8,701 force calls. The path repeats after 11.8 Å. DFT was run at 1 of its 5 tops, and at 0 of rival paths.", "highest_top": {"energy_above_the_free_gas_eV": {"r²SCAN+rVV10": 0.55, "rev-vdW-DF2": 0.69, "PBE0-D3(BJ)": 0.68, "r²SCAN": 0.78}, "r²SCAN+rVV10": {"it_is": "a converged saddle", "zero-point_energy_above_the_free_gas's_eV": 0.02, "gas's_wavenumbers_per_cm": [120, 200], "nearest_contacts_Å": "Ar···O 2.77, Ar···O 2.88, Ar···O 2.91, Ar···O 2.92, Ar···O 2.93, Ar···O 3.13", "gas's_Bader_charge": -0.01, "from_its_centre_to_the_untouched_film's_nearest_atom_Å": 2.36, "film's_largest_move_Å": "O 0.53", "film's_strain_energy_eV": 0.35, "film's_bonds_changed": "none", "film's_atoms_within_4_Å_of_that_centre": "O -2.11 -1.00 -1.48; O 1.04 2.66 0.40; O 2.09 1.04 -1.75; O -1.63 -2.04 1.31; O 2.54 0.42 1.41; O 0.60 -1.12 2.86; Ge -2.10 -2.33 -0.35; Ge 1.56 2.67 -1.27; Ge 2.21 2.12 1.60; Ge 2.30 -0.89 2.54; O -2.23 1.73 -2.23; Ge -0.60 -2.38 2.66; O 0.01 0.44 -3.64; O -0.90 -3.44 -1.00; Ge -3.15 0.23 -2.14; O 0.28 2.99 -2.45; Ge -0.87 1.91 -3.30; Ge 1.74 0.70 -3.44"}}, "barrier_to_diffusion_eV": {"r²SCAN+rVV10": 0.79, "rev-vdW-DF2": 0.9, "PBE0-D3(BJ)": 0.89, "r²SCAN": 0.84}, "the_step_across_that_top_in_r²SCAN+rVV10": {"gas's_move_Å": 6.0, "film's_largest_move_Å": 0.1, "smallest_ring_found_that_the_gas_passes_through": "Ge₇O₇", "top_above_the_minima_on_its_two_sides,_at_the_relaxations'_settings_eV": [0.7, 0.78]}}, "cell 3": {"search": "The potential tried 74 windows and relaxed 25 hops among 17 sites, in 15,981 force calls. The path repeats after 16.0 Å. DFT was run at 1 of its 6 tops, and at 1 of rival paths.", "highest_top": {"energy_above_the_free_gas_eV": {"r²SCAN+rVV10": 1.52, "rev-vdW-DF2": 1.76, "PBE0-D3(BJ)": 1.66, "r²SCAN": 1.82}, "r²SCAN+rVV10": {"it_is": "a converged saddle", "zero-point_energy_above_the_free_gas's_eV": 0.02, "gas's_wavenumbers_per_cm": [170, 220], "nearest_contacts_Å": "Ar···O 2.65, Ar···O 2.69, Ar···O 2.73, Ar···O 2.76, Ar···O 2.88, Ar···Ge 3.03", "gas's_Bader_charge": 0.0, "from_its_centre_to_the_untouched_film's_nearest_atom_Å": 1.79, "film's_largest_move_Å": "O 1.33", "film's_strain_energy_eV": 1.05, "film's_bonds_changed": "none", "film's_atoms_within_4_Å_of_that_centre": "O -1.44 -2.19 0.39; O -0.65 -0.72 -2.51; O 1.25 2.19 -1.03; O 1.85 1.18 1.67; O -1.73 -0.11 2.29; Ge 2.48 1.74 0.11; Ge -2.14 -1.75 1.92; Ge 0.34 -2.13 -2.66; Ge 2.35 -0.25 2.56; O 2.01 -1.74 -2.33; O 3.24 -1.18 1.38; O 3.60 0.69 -0.76; Ge -0.66 -3.70 0.01; O 0.20 -3.45 -1.49; O 1.29 -1.49 3.23; Ge -1.36 1.25 3.33; O -1.20 2.74 2.43; Ge 0.47 3.75 -1.10"}}, "barrier_to_diffusion_eV": {"r²SCAN+rVV10": 1.73, "rev-vdW-DF2": 1.91, "PBE0-D3(BJ)": 1.8, "r²SCAN": 1.81}, "the_step_across_that_top_in_r²SCAN+rVV10": {"gas's_move_Å": 3.3, "film's_largest_move_Å": 1.2, "smallest_ring_found_that_the_gas_passes_through": "Ge₁₁O₁₁", "top_above_the_minima_on_its_two_sides,_at_the_relaxations'_settings_eV": [0.37, 1.29]}}, "cell 4": {"search": "The potential tried 74 windows and relaxed 20 hops among 12 sites, in 13,099 force calls. The path repeats after 12.2 Å. DFT was run at 1 of its 3 tops, and at 2 of rival paths.", "highest_top": {"energy_above_the_free_gas_eV": {"r²SCAN+rVV10": 0.74, "rev-vdW-DF2": 0.83, "PBE0-D3(BJ)": 0.85, "r²SCAN": 0.98}, "r²SCAN+rVV10": {"it_is": "a converged saddle", "zero-point_energy_above_the_free_gas's_eV": 0.02, "gas's_wavenumbers_per_cm": [150, 200], "nearest_contacts_Å": "Ar···O 2.73, Ar···O 2.78, Ar···O 2.83, Ar···O 2.86, Ar···O 3.01, Ar···O 3.11", "gas's_Bader_charge": -0.01, "from_its_centre_to_the_untouched_film's_nearest_atom_Å": 2.11, "film's_largest_move_Å": "O 0.69", "film's_strain_energy_eV": 0.47, "film's_bonds_changed": "none", "film's_atoms_within_4_Å_of_that_centre": "O 1.14 -2.26 1.03; O -0.34 2.31 1.51; O 0.47 -1.72 -2.20; O -2.13 -0.79 -1.74; O 2.42 1.71 0.55; O -2.78 1.39 0.09; Ge 1.09 2.85 0.63; Ge -2.81 0.81 -1.58; O 0.63 3.10 -1.05; Ge -1.95 2.70 0.93; Ge -1.06 -1.46 -2.96; O 1.69 0.57 3.00; O -1.30 -3.27 -0.24; Ge 3.02 0.73 1.86; Ge 2.85 -2.22 0.66; Ge 0.28 -3.65 0.39; Ge 2.19 -1.85 -2.47; O 3.15 -1.85 -1.02; O -1.92 1.73 -2.79; O -3.23 -1.90 1.28; O 3.63 -0.85 1.43"}}, "barrier_to_diffusion_eV": {"r²SCAN+rVV10": 0.97, "rev-vdW-DF2": 0.98, "PBE0-D3(BJ)": 1.01, "r²SCAN": 1.0}, "the_step_across_that_top_in_r²SCAN+rVV10": {"gas's_move_Å": 7.3, "film's_largest_move_Å": 0.5, "smallest_ring_found_that_the_gas_passes_through": "Ge₇O₇", "top_above_the_minima_on_its_two_sides,_at_the_relaxations'_settings_eV": [0.77, 0.85]}}, "cell 5": {"search": "The potential tried 74 windows and relaxed 30 hops among 15 sites, in 17,042 force calls. The path repeats after 16.2 Å. DFT was run at 2 of its 4 tops, and at 8 of rival paths.", "highest_top": {"energy_above_the_free_gas_eV": {"r²SCAN+rVV10": 1.61, "rev-vdW-DF2": 1.69, "PBE0-D3(BJ)": 1.78, "r²SCAN": 1.88}, "r²SCAN+rVV10": {"it_is": "a converged saddle", "zero-point_energy_above_the_free_gas's_eV": 0.02, "gas's_wavenumbers_per_cm": [140, 230], "nearest_contacts_Å": "Ar···O 2.69, Ar···O 2.81, Ar···O 2.86, Ar···Ge 2.87, Ar···O 2.91, Ar···Ge 2.96", "gas's_Bader_charge": -0.01, "from_its_centre_to_the_untouched_film's_nearest_atom_Å": 1.51, "film's_largest_move_Å": "O 1.45", "film's_strain_energy_eV": 1.22, "film's_bonds_changed": "none", "film's_atoms_within_4_Å_of_that_centre": "O -2.30 -0.44 -1.32; O 1.75 1.88 -1.16; O 2.51 0.76 1.15; Ge 1.72 2.21 0.60; O -1.46 -2.35 0.90; Ge -1.95 -2.09 -0.76; O 0.17 2.70 1.25; O 1.45 -1.83 1.99; O -0.57 -2.65 -1.68; Ge -0.21 -2.39 2.14; Ge 2.11 -0.26 2.49; O -1.59 2.75 -0.91; O 1.05 0.81 3.41; Ge -2.24 -0.12 -3.05; O -0.84 -1.35 3.43; O 1.65 -1.55 -3.06; Ge -1.07 3.70 0.47; O -3.17 -0.42 2.24; Ge 0.04 -2.24 -3.27"}}, "barrier_to_diffusion_eV": {"r²SCAN+rVV10": 1.91, "rev-vdW-DF2": 1.94, "PBE0-D3(BJ)": 2.02, "r²SCAN": 1.98}, "the_step_across_that_top_in_r²SCAN+rVV10": {"gas's_move_Å": 4.4, "film's_largest_move_Å": 0.9, "smallest_ring_found_that_the_gas_passes_through": "Ge₇O₇", "top_above_the_minima_on_its_two_sides,_at_the_relaxations'_settings_eV": [1.07, 0.67]}}}, "run_times": ["r²SCAN+rVV10 relaxation and vibrations of the free gas, in VASP (1 atoms): 98 s on 16 vCPUs (Intel Xeon).", "single points in r²SCAN+rVV10, then rev-vdW-DF2, then r²SCAN, then PBE0-D3(BJ), in VASP, 16 runs (1 to 109 atoms): 177 to 4,812 s each on 16 vCPUs (AMD EPYC, Intel Xeon).", "r²SCAN+rVV10 relaxation of the film alone, in VASP, 10 runs (108 atoms): 609 to 3,095 s each on 16 vCPUs (AMD EPYC, Intel Xeon).", "the search for sites and paths with the learned potential PET-MAD-S 1.6, 5 runs (109 atoms): 1,089 to 3,172 s each on 16 vCPUs (AMD EPYC).", "r²SCAN+rVV10 relaxation of the gas at a site, in VASP, 19 runs (109 atoms): 348 to 1,196 s each on 16 vCPUs (AMD EPYC, Intel Xeon).", "r²SCAN+rVV10 search for the saddle at a top, in VASP, 17 runs (109 atoms): 730 to 2,432 s each on 16 vCPUs (AMD EPYC, Intel Xeon).", "r²SCAN+rVV10 relaxations from both sides of the highest top, in VASP, 5 runs (109 atoms): 1,986 to 4,619 s each on 16 vCPUs (AMD EPYC, Intel Xeon).", "single points in r²SCAN+rVV10, in VASP, 10 runs (108 atoms): 517 to 827 s each on 16 vCPUs (AMD EPYC, Intel Xeon).", "r²SCAN+rVV10 vibrations of the gas in the held film, in VASP, 10 runs (109 atoms): 708 to 2,111 s each on 16 vCPUs (AMD EPYC, Intel Xeon)."]}